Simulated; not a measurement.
{"formula": "C12H11FO4S", "space_group": "P-1", "property": "refractive index and optical absorption", "method": {"name": "r²SCAN+rVV10 by independent particles, moved to HSE06's gap, without excitons, local fields, phonons or spin–orbit coupling", "program": "dft", "known_error": "In our tests on three crystals of molecules or rare-gas atoms the refractive index was 6 to 9% too high, partly because their relaxed cells are denser than the measured ones."}, "notes": ["Local fields, which are strong in a molecule or a molecular ion, would lower the index most along its bonds, and can halve the birefringence, though they hardly changed a carbonate's.", "The onsets rest on HSE06's gap, which is too narrow in such crystals, and leave out excitons, which lower a real edge and so take back much of that error, or reverse it. In our two tests, that gap lay 0.3 and 0.4 eV above the measured edge of absorption.", "Coordinates of k are in the reciprocal axes of the conventional cell.", "The remaining notes are on the crystal's structure and ground state.", "In a crystal of molecules, the gap in r²SCAN+rVV10 was typically 35 to 45% narrower than by G₀W₀ in our tests."], "values": {"refractive_index_at_long_wavelengths": 1.7, "electronic_permittivity": 2.9, "refractive_index_at_589_nm": 1.74, "refractive_index_at_589_nm_by_polarisation": {"at 47° from b": 1.57, "at 27° from c": 1.78, "at 24° from a": 1.87}, "birefringence_at_long_wavelengths": 0.262, "birefringence_at_589_nm": 0.303, "abbe_number": 25, "onset_of_direct_absorption_at_1_per_μm_eV": 4.57, "onset_above_band_gap_eV": 0.07, "onset_of_direct_absorption_at_10_per_μm_eV": 4.65, "direct_absorption_at_589_nm_per_μm": 0, "efficiency_of_an_ideal_solar_cell_0.5_μm_thick_by_direct_absorption_percent": 0.0}, "structure": {"cell": {"a": 7.888, "b": 8.302, "c": 10.321, "alpha": 75.28, "beta": 80.39, "gamma": 65.34}, "sites": [["C", "2i", 0.0032, 0.1292, 0.2156], ["C", "2i", 0.0156, 0.7052, 0.0188], ["C", "2i", 0.0187, 0.7207, 0.4446], ["C", "2i", 0.0602, 0.2342, 0.1057], ["C", "2i", 0.1377, 0.9205, 0.8041], ["C", "2i", 0.1581, 0.7525, 0.0378], ["C", "2i", 0.2139, 0.8605, 0.9292], ["C", "2i", 0.2361, 0.0272, 0.7231], ["C", "2i", 0.3598, 0.0257, 0.8016], ["C", "2i", 0.4105, 0.3151, 0.7261], ["C", "2i", 0.4835, 0.573, 0.656], ["C", "2i", 0.4955, 0.1118, 0.774], ["H", "2i", 0.0371, 0.6287, 0.3796], ["H", "2i", 0.0388, 0.3758, 0.9002], ["H", "2i", 0.05, 0.6462, 0.5471], ["H", "2i", 0.0658, 0.089, 0.3106], ["H", "2i", 0.105, 0.7988, 0.4081], ["H", "2i", 0.2202, 0.7092, 0.1332], ["H", "2i", 0.4026, 0.6404, 0.7372], ["H", "2i", 0.3897, 0.4013, 0.3733], ["H", "2i", 0.3995, 0.9409, 0.3059], ["H", "2i", 0.3975, 0.6203, 0.571], ["H", "2i", 0.4296, 0.9207, 0.1369], ["O", "2i", 0.2404, 0.9847, 0.4801], ["O", "2i", 0.2475, 0.4087, 0.7083], ["O", "2i", 0.3487, 0.9256, 0.9274], ["O", "2i", 0.4549, 0.6208, 0.2978], ["S", "2i", 0.2242, 0.1279, 0.5518], ["F", "2i", 0.2008, 0.2808, 0.1195]], "relaxed_in": "r²SCAN+rVV10", "starting_structure": "a measured one from the Crystallography Open Database"}, "ground_state": {"method": "r²SCAN+rVV10", "program": "dft", "energy_above_hull_meV_per_atom": 271, "magnetic_order": "none"}, "notes_on_the_results": {"notes": ["Every transition is moved up by 0.86 eV, which makes the least direct gap 4.56 eV, as in HSE06. The band gap in HSE06 is 4.50 eV, and without phonons nothing is absorbed between the two.", "The transition across r²SCAN+rVV10's least direct gap, at a point near k = (−0.13, 0.44, 0.4), is weak: its Kane energy 2|p|²/m is 0.04 eV, as a mean over polarisations. The first transition at that point whose mean Kane energy is 1 eV or more lies 0.24 eV higher. But absorption is strong just above that gap, so the transition across the least direct gap doesn't describe the edge.", "Some polarisation reaches 1 per μm at 4.56 eV, and at 5.01 eV all of them do, a spread of 0.45 eV. The first polarisation lies at 22° from a and the last at 50° from b, 88° apart.", "Up to 12 eV, the mean ε₂, smoothed by 0.1 eV, has peaks of 4.2 at 5.1 eV, 2.8 at 6.3 eV, 2.2 at 7.7 eV and 1.7 at 9.5 eV."]}, "run_times": {"this_property": ["HSE06 single point with band energies (58 atoms, 12 k-points, bands at 8 k-points): 58 s on 16 vCPUs (Intel Xeon).", "r²SCAN+rVV10 single point with independent-particle optics (58 atoms, 32 k-points, 238 bands, k·p interpolation between the k-points): 82 s on 16 vCPUs (Intel Xeon).", "r²SCAN+rVV10 single point with independent-particle optics (58 atoms, 32 k-points, 1 k-point for the optics, 89 empty bands): 26 s on 16 vCPUs (AMD EPYC).", "Together these used 44 vCPU-minutes."]}}